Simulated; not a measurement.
{"material": "amorphous SiO₂/largely crystalline HfO₂ with an oxide layer of 75% Ge and 25% In", "family": "dipole layers between amorphous silica and largely crystalline hafnia", "design": {"dopant": "In", "codopant": "Ge", "share": 75}, "added_cations_1e14_per_cm2": {"Ge": 5.44, "In": 1.81}, "method": "Learned potentials made this structure. NEP89 quenched the two films, and PET-MAD relaxed them, and then, with every mass set to 25 u, melted the middle of the stack at 5000 K, held it at 3200 K for 4.5 ps, cooled it to 1400 K in 9 ps and then to 100 K, and relaxed it. r²SCAN at 500 eV (PAW, Γ point, dipole correction) then relaxed it for up to 12 steps, towards 0.12 eV/Å. Atoms tagged 0 stayed where the potentials put them, and those tagged 2 moved as one body. The undoped stacks' and crystalline oxides' values were calculated beforehand in the DFT code, with the same PAW files. A threshold shift is the vacuum step of a blank, which is the same stack with a layer of HfO₂, less this stack's.", "check_against_measurements": "This method missed its check: for six elements, differences between mean shifts were 0.32 V off, where 0.25 was allowed and predicting no change gives 0.44. That supports a large change's direction, and not its size. The other quantities are unchecked. No measured shift was compared for Ge. No measured shift was compared for In.", "limits": "There is no silicon channel, gate metal or fixed charge, and the layer was put at the interface by hand. The potentials have no explicit long-range electrostatics. PET-MAD's energies favour large dipoles more than r²SCAN's do, so it probably exaggerates differences between layers. The slab's free faces can set its gap. The melt's height is fixed by an assumed volume for each oxide, which the added thickness mostly repeats.", "note": "This is one small glass. Its step scatters from glass to glass by 0.6 to 1.2 V, depending on the layer, so only the mean of many is a prediction. A state's shares are as the DFT code divides it among the atoms, and another division would give other shares.", "zero_of_the_shifts": "The blank only adds HfO₂ to HfO₂, which should shift nothing, yet its vacuum step lies 0.26 ± 0.05 V from that of the stack with no layer, for an unknown cause. So the zero of these shifts is unsure by about that much, and those from the blank were mostly more negative than the measured ones. This layer's mean shift is negative from the blank and positive from the stack with no layer, so the calculation doesn't show which way it moves a threshold.", "threshold_shift_of_all_cells_V": {"mean": -0.107, "standard_error": 0.071, "cells": 124, "mean_from_the_stack_with_no_layer": 0.168}, "r2SCAN": {"vacuum_step_hafnia_less_silica_eV": -0.583, "slab_gap_eV": 2.948, "highest_filled_state_shares": {"O": 0.94, "Si": 0.0, "Hf": 0.05, "Ge": 0.01, "In": 0.0}, "lowest_empty_state_shares": {"O": 0.59, "Si": 0.04, "Hf": 0.09, "Ge": 0.14, "In": 0.15}, "threshold_shift_V": -0.756, "largest_force_left_eV_per_angstrom": 0.075, "dopants": {"Ge": {"effective_coordination_number": 3.94, "oxygen_bond_angstrom": 1.767, "share_of_its_oxygens_on_Si": 0.14, "share_of_its_oxygens_on_Hf": 0.95}, "In": {"effective_coordination_number": 4.4, "oxygen_bond_angstrom": 2.063, "share_of_its_oxygens_on_Si": 0.44, "share_of_its_oxygens_on_Hf": 0.67}}, "Si_O_Si_bridges": 42, "oxygens_on_one_Si": 12, "O_O_bonds": 0}, "structure_from_the_learned_potentials": {"cell_angstrom": [10.5, 10.5, 30.0], "elements": "O Si O O O O Si O O O Si O O O Si O O Si O Si O Si O O O Si O Si Si O Si Si O O O O Si O O O O O Si O O O O O Si Si Si Si O O O O O O O O Si O O Si Si Si O O Si O Si O Hf O O O Hf Hf Hf O O O Hf Hf O O O Hf Hf O O Hf O O O O Hf O O Hf Hf Hf O O O O O O Hf O Hf O O O O O Hf O Hf Hf O Hf O Hf O O O O O O Hf O Hf O O O O O Hf Hf O O O O O O O O Ge Ge O Ge Ge In O In O O Ge Ge O O O O O O O", "tags": "10101111011001011011101010001011110111000010000100101010010000010110110022222221112212211212111112211222112221112121212121212121221122121211121111111111111111111111111", "positions_angstrom": [[6.276, 2.571, 13.831], [9.276, 6.598, 9.188], [1.741, 9.792, 10.855], [2.996, 5.014, 5.47], [9.411, 2.156, 10.474], [8.038, 10.016, 15.775], [8.946, 5.382, 12.037], [0.148, 0.146, 13.377], [1.563, 6.036, 7.201], [8.667, 6.287, 10.696], [2.209, 8.38, 11.528], [9.256, 2.443, 7.755], [2.486, 1.594, 9.195], [8.25, 0.977, 13.482], [8.118, 1.306, 7.644], [8.733, 10.349, 11.232], [3.229, 7.43, 10.633], [5.619, 5.34, 8.742], [3.439, 1.125, 11.572], [2.83, 0.372, 10.24], [7.549, 4.637, 12.618], [3.418, 9.474, 7.724], [3.785, 3.616, 12.464], [8.483, 7.932, 8.669], [5.801, 10.488, 13.3], [4.455, 5.193, 6.173], [5.246, 6.572, 5.811], [1.819, 4.564, 6.538], [6.743, 1.268, 13.008], [4.248, 5.209, 7.831], [3.939, 4.894, 13.451], [0.168, 3.175, 10.569], [1.331, 7.726, 15.216], [9.489, 5.994, 13.41], [0.328, 7.123, 9.134], [5.675, 7.994, 11.468], [9.176, 10.301, 12.828], [10.087, 4.369, 11.492], [0.644, 3.569, 9.042], [4.739, 2.2, 7.888], [10.146, 8.079, 6.76], [4.772, 8.794, 7.149], [8.248, 8.584, 15.022], [6.522, 4.073, 8.222], [7.016, 1.912, 6.61], [3.622, 9.763, 9.327], [6.17, 6.789, 8.269], [6.844, 1.682, 11.452], [5.922, 2.996, 7.131], [5.887, 7.631, 6.896], [8.091, 1.213, 10.52], [8.675, 8.676, 7.244], [2.592, 5.241, 14.215], [8.685, 10.321, 7.292], [1.459, 2.692, 11.362], [0.257, 4.085, 6.435], [2.465, 3.141, 7.059], [9.773, 2.409, 15.553], [2.119, 8.528, 7.578], [7.323, 1.287, 9.059], [10.026, 3.853, 7.888], [3.101, 0.407, 6.992], [5.366, 3.873, 5.871], [4.644, 6.792, 11.115], [0.922, 7.451, 7.64], [6.819, 4.091, 13.941], [4.402, 6.226, 12.629], [9.201, 5.213, 8.289], [2.698, 2.38, 12.356], [5.225, 5.527, 10.287], [3.167, 1.871, 7.739], [7.318, 8.254, 6.406], [9.716, 2.383, 23.0], [8.362, 9.387, 24.46], [3.111, 5.883, 24.47], [8.361, 5.883, 24.462], [9.729, 5.882, 22.993], [7.06, 4.13, 24.099], [9.729, 9.384, 22.992], [7.17, 5.622, 19.952], [8.213, 0.268, 18.473], [7.013, 2.031, 16.675], [1.814, 7.633, 24.1], [7.066, 7.634, 24.092], [1.531, 7.676, 18.339], [8.303, 0.647, 22.51], [5.912, 2.385, 24.528], [8.949, 0.735, 20.215], [8.162, 7.505, 20.315], [3.053, 4.126, 22.519], [4.414, 2.548, 20.842], [1.807, 0.635, 24.107], [9.676, 2.533, 20.873], [4.107, 9.718, 20.821], [5.79, 5.758, 17.143], [0.328, 0.636, 19.367], [5.349, 6.146, 19.232], [0.659, 2.383, 24.53], [5.582, 4.131, 22.715], [5.332, 8.62, 13.296], [2.704, 4.129, 20.486], [4.477, 5.884, 22.998], [0.333, 4.131, 22.717], [5.921, 5.888, 24.52], [1.336, 9.18, 20.895], [9.557, 7.336, 18.808], [3.066, 7.635, 22.516], [5.581, 0.637, 22.716], [4.465, 2.385, 23.007], [9.499, 5.932, 20.891], [2.235, 0.39, 20.652], [4.343, 5.603, 20.776], [5.922, 9.382, 24.522], [5.58, 0.851, 18.815], [5.592, 7.635, 22.704], [1.858, 2.366, 20.535], [7.06, 0.636, 24.099], [2.811, 0.091, 18.624], [4.476, 9.385, 23.0], [0.835, 1.145, 14.958], [3.103, 2.386, 24.488], [0.796, 7.427, 20.165], [8.304, 4.124, 22.511], [8.566, 4.109, 20.215], [0.67, 5.887, 24.524], [0.453, 10.396, 16.61], [3.11, 9.386, 24.472], [1.544, 2.263, 17.029], [0.333, 0.638, 22.716], [3.052, 0.647, 22.521], [5.546, 3.88, 16.624], [4.159, 8.09, 14.967], [1.808, 4.13, 24.106], [8.353, 2.385, 24.479], [2.925, 4.469, 18.527], [0.344, 7.634, 22.707], [1.57, 5.726, 20.626], [8.316, 7.636, 22.506], [4.68, 9.498, 18.991], [0.255, 7.058, 17.037], [9.124, 9.294, 20.819], [0.669, 9.381, 24.523], [2.071, 2.21, 13.818], [4.285, 7.658, 18.215], [1.0, 7.548, 12.096], [8.732, 8.879, 13.489], [7.328, 2.397, 20.282], [5.804, 9.632, 17.119], [7.161, 0.254, 17.113], [5.684, 2.332, 19.704], [6.315, 8.051, 19.653], [1.27, 0.675, 17.891], [8.566, 3.062, 16.543], [5.476, 7.665, 16.458], [5.361, 4.776, 14.38], [0.944, 6.277, 13.676], [7.511, 4.189, 15.464], [0.925, 5.164, 16.668], [2.184, 3.96, 17.061], [2.58, 8.836, 14.682], [2.55, 10.458, 15.11], [5.564, 3.73, 18.607], [3.687, 3.661, 16.153], [8.786, 3.761, 18.129], [3.158, 8.802, 12.891], [9.139, 7.604, 15.916], [6.728, 7.93, 14.727]]}, "structure_after_r2SCAN": {"cell_angstrom": [10.5, 10.5, 30.0], "elements": "O Si O O O O Si O O O Si O O O Si O O Si O Si O Si O O O Si O Si Si O Si Si O O O O Si O O O O O Si O O O O O Si Si Si Si O O O O O O O O Si O O Si Si Si O O Si O Si O Hf O O O Hf Hf Hf O O O Hf Hf O O O Hf Hf O O Hf O O O O Hf O O Hf Hf Hf O O O O O O Hf O Hf O O O O O Hf O Hf Hf O Hf O Hf O O O O O O Hf O Hf O O O O O Hf Hf O O O O O O O O Ge Ge O Ge Ge In O In O O Ge Ge O O O O O O O", "tags": "10101111011001011011101010001011110111000010000100101010010000010110110022222221112212211212111112211222112221112121212121212121221122121211121111111111111111111111111", "positions_angstrom": [[6.16, 2.553, 13.777], [9.276, 6.598, 9.188], [1.684, 9.785, 10.786], [2.996, 5.014, 5.47], [9.315, 2.282, 10.508], [7.914, 9.987, 15.674], [8.91, 5.374, 12.002], [0.109, 0.206, 13.269], [1.563, 6.036, 7.201], [8.621, 6.27, 10.661], [2.122, 8.36, 11.464], [9.256, 2.443, 7.755], [2.486, 1.594, 9.195], [8.171, 0.978, 13.434], [8.118, 1.306, 7.644], [8.723, 10.401, 11.176], [3.132, 7.4, 10.555], [5.619, 5.34, 8.742], [3.417, 1.107, 11.555], [2.802, 0.36, 10.228], [7.531, 4.561, 12.511], [3.418, 9.474, 7.724], [3.742, 3.656, 12.331], [8.483, 7.932, 8.669], [5.713, 10.466, 13.267], [4.455, 5.193, 6.173], [5.246, 6.572, 5.811], [1.819, 4.564, 6.538], [6.652, 1.239, 12.978], [4.248, 5.209, 7.831], [3.902, 4.917, 13.344], [0.144, 3.209, 10.576], [1.256, 7.706, 15.124], [9.393, 6.002, 13.384], [0.328, 7.123, 9.134], [5.575, 8.05, 11.352], [9.131, 10.33, 12.778], [10.15, 4.45, 11.49], [0.644, 3.569, 9.042], [4.739, 2.2, 7.888], [10.146, 8.079, 6.76], [4.772, 8.794, 7.149], [8.172, 8.573, 14.922], [6.522, 4.073, 8.222], [7.016, 1.912, 6.61], [3.622, 9.763, 9.327], [6.17, 6.789, 8.269], [6.762, 1.666, 11.423], [5.922, 2.996, 7.131], [5.887, 7.631, 6.896], [8.05, 1.261, 10.525], [8.675, 8.676, 7.244], [2.55, 5.25, 14.101], [8.685, 10.321, 7.292], [1.4, 2.634, 11.351], [0.257, 4.085, 6.435], [2.465, 3.141, 7.059], [9.763, 2.426, 15.363], [2.119, 8.528, 7.578], [7.323, 1.287, 9.059], [10.026, 3.853, 7.888], [3.101, 0.407, 6.992], [5.366, 3.873, 5.871], [4.572, 6.822, 11.036], [0.922, 7.451, 7.64], [6.768, 4.06, 13.834], [4.367, 6.279, 12.562], [9.201, 5.213, 8.289], [2.687, 2.386, 12.307], [5.19, 5.532, 10.27], [3.167, 1.871, 7.739], [7.318, 8.254, 6.406], [9.668, 2.186, 22.803], [8.313, 9.19, 24.263], [3.062, 5.686, 24.273], [8.313, 5.686, 24.265], [9.681, 5.685, 22.796], [7.012, 3.933, 23.902], [9.681, 9.187, 22.794], [7.074, 5.412, 19.794], [8.137, 0.059, 18.36], [6.974, 1.931, 16.541], [1.766, 7.436, 23.903], [7.018, 7.436, 23.894], [1.388, 7.683, 18.207], [8.254, 0.45, 22.313], [5.863, 2.188, 24.331], [8.924, 0.523, 20.06], [8.055, 7.281, 20.136], [3.005, 3.928, 22.322], [4.359, 2.287, 20.635], [1.758, 0.438, 23.91], [9.616, 2.341, 20.69], [4.101, 9.559, 20.608], [5.779, 5.566, 16.978], [0.293, 0.449, 19.205], [5.251, 5.931, 19.046], [0.611, 2.186, 24.332], [5.534, 3.934, 22.518], [5.25, 8.595, 13.216], [2.615, 4.024, 20.303], [4.429, 5.686, 22.8], [0.285, 3.934, 22.52], [5.873, 5.691, 24.323], [1.336, 9.057, 20.757], [9.44, 7.129, 18.625], [3.017, 7.438, 22.319], [5.532, 0.44, 22.518], [4.416, 2.188, 22.81], [9.42, 5.733, 20.702], [2.224, 0.257, 20.456], [4.277, 5.406, 20.616], [5.874, 9.185, 24.324], [5.542, 0.675, 18.508], [5.544, 7.438, 22.506], [1.816, 2.238, 20.244], [7.011, 0.439, 23.902], [2.773, -0.05, 18.41], [4.428, 9.188, 22.802], [0.824, 1.159, 14.854], [3.054, 2.189, 24.291], [0.678, 7.345, 20.036], [8.255, 3.927, 22.314], [8.503, 3.92, 20.06], [0.621, 5.69, 24.327], [0.362, 10.402, 16.439], [3.062, 9.189, 24.274], [1.522, 2.218, 16.93], [0.285, 0.44, 22.519], [3.004, 0.45, 22.324], [5.511, 3.695, 16.451], [4.09, 8.049, 14.879], [1.76, 3.933, 23.909], [8.305, 2.188, 24.282], [2.965, 4.45, 18.359], [0.295, 7.437, 22.51], [1.476, 5.617, 20.396], [8.268, 7.438, 22.309], [4.573, 9.279, 18.763], [0.151, 6.97, 16.928], [9.144, 9.046, 20.623], [0.621, 9.184, 24.326], [2.122, 2.228, 13.786], [4.185, 7.44, 18.021], [0.907, 7.53, 12.023], [8.71, 8.9, 13.413], [7.267, 2.185, 20.085], [5.753, 9.391, 16.971], [7.006, 0.146, 17.06], [5.632, 2.124, 19.493], [6.226, 7.829, 19.453], [1.232, 0.6, 17.736], [8.522, 2.958, 16.386], [5.449, 7.448, 16.285], [5.328, 4.787, 14.248], [0.863, 6.249, 13.608], [7.484, 4.112, 15.33], [0.906, 5.095, 16.529], [2.178, 3.912, 16.916], [2.516, 8.807, 14.617], [2.53, 10.436, 15.03], [5.489, 3.534, 18.424], [3.644, 3.563, 15.975], [8.754, 3.623, 17.977], [3.07, 8.782, 12.813], [9.051, 7.578, 15.812], [6.681, 7.866, 14.558]]}, "run_times": ["melt and quench of 2 cells with the learned potential PET-MAD, 64 runs (167 atoms): 2,345 to 8,513 s each on 4 vCPUs (AMD EPYC, Intel Xeon).", "r²SCAN relaxation, 126 runs (167 atoms): 116 to 744 s each on 16 vCPUs (AMD EPYC, Intel Xeon).", "HSE06 single point, 4 runs (167 atoms): 436 to 985 s each on 16 vCPUs (AMD EPYC, Intel Xeon).", "r²SCAN relaxation (167 atoms): 988 s on 16 vCPUs (Intel Xeon)."]}